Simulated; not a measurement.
{"formula": "BiSbO4", "space_group": "C2/c", "property": "the optical frequencies, with the atoms that move in each", "method": {"name": "lattice dynamics at Γ, starting from the crystal as relaxed in optB86b-vdW", "program": "VASP 6.6.1", "run_in": "optB86b-vdW", "as_run": ["VASP calculated the vibrations at Γ from displacements in optB86b-vdW, for the relaxed crystal."], "in_general": "The harmonic frequencies at the zone centre of the primitive cell are calculated in the ground state's own method and magnetic order, for a metal or an insulator. They leave out the longitudinal shift, anharmonicity and the rest of the zone, so they can't show that a crystal is stable. Against 15 or more crystals' measurements, r²SCAN's and HSE06's highest frequency was typically 2 or 3% off, more if soft. Our DFT code gives the force constants, or VASP the forces on displaced atoms, from which our own scripts take them. The scripts impose the crystal's symmetry and the acoustic sum rule, and find the modes."}, "notes": ["VASP calculated the vibrations at Γ from displacements in optB86b-vdW, for the relaxed crystal."], "values": {"lowest_optical_vibration_at_Γ_in_cm⁻¹": 55, "highest_vibration_at_Γ_without_the_longitudinal_shift_in_cm⁻¹": 717}, "structure": {"cell": {"a": 12.062, "b": 4.965, "c": 5.506, "beta": 106.22}, "sites": [["Bi", "4e", 0, 0.2451, 0.25], ["Sb", "4c", 0.25, 0.25, 0], ["O", "8f", 0.0953, 0.0941, 0.963], ["O", "8f", 0.1844, 0.4482, 0.6685]], "relaxed_in": "optB86b-vdW", "starting_structure": "a measured one from the Crystallography Open Database"}, "notes_on_the_results": {"notes": ["Optical vibrations at Γ in cm⁻¹, each with the element that has the largest share of its kinetic energy: 55 (99% Bi), 72 (44% Bi), 116 (47% Sb), 135 (99% Bi), 135 (72% Bi), 148 (45% O), 158 (74% O), 179 (66% O), 198 (82% Sb), 207 (99% O), 235 (82% O), 242 (99% O), 245 (74% O), 257 (84% Sb), 265 (70% Sb), 297 (99% O), 309 (92% O), 361 (89% O), 381 (99% O), 385 (84% O), 403 (100% O), 405 (59% O), 428 (100% O), 455 (100% O), 496 (94% O), 542 (100% O), 575 (100% O), 581 (95% O), 601 (93% O), 628 (94% O), 658 (95% O), 696 (100% O), 717 (100% O). In a polar crystal these are the transverse frequencies.", "Each element's frequency in cm⁻¹, if one of its atoms moved in every primitive cell, all in step, with the other atoms held, as a root mean square over sites and directions: Bi 118, Sb 252 and O 446. The root mean square of all the frequencies at Γ, with the three acoustic ones as zero, is 382 cm⁻¹."]}, "run_times": {"this_calculation": ["VASP, optB86b-vdW forces in one displaced cell for Γ phonons, 18 runs (12 atoms, 100 k-points): 2.7 to 6.8 min each on 16 vCPUs, summing to 61 min."]}}